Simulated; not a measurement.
{"formula": "Mg2Cu2Ga", "space_group": "Immm", "property": "Bader charges", "method": {"name": "r²SCAN, with Bader's analysis of the density", "program": "our DFT code", "known_error": "In our tests on over 100 crystals, our DFT code's and VASP's mean charges of an element differed by 0.01 e in the median, and by about 0.3 e at most, in perchlorates, where our DFT code's match a calculation with all the electrons."}, "notes": ["A Bader charge is not an oxidation state: in a salt it's usually smaller, and in an alloy it also counts how the atoms share the space.", "Our own script averages the atoms' charges, and gives any maximum of the density on a bond between two like atoms of a non-metal or metalloid to those atoms.", "Electrons between the atoms, as in an electride, count as an atom's unless the density has a maximum there."], "structure": {"cell": {"a": 4.09, "b": 5.027, "c": 7.811}, "sites": [["Mg", "4i", 0, 0, 0.3075], ["Cu", "4g", 0, 0.2597, 0], ["Ga", "2b", 0, 0.5, 0.5]], "relaxed_in": "r²SCAN", "starting_structure": "a calculated one from the Alexandria database"}, "values": {"mean_charges_e": {"Mg": 1.55, "Cu": -1.21, "Ga": -0.68}, "mean_basin_volumes_Å3": {"Mg": 6.6, "Cu": 22.4, "Ga": 22.5}}, "ground_state": {"method": "r²SCAN", "program": "our DFT code", "energy_above_hull_meV_per_atom": 44, "magnetic_order": "none"}, "run_times": {"this_property": ["Our DFT code, r²SCAN single point with Bader charges (5 atoms, 1,152 k-points): 20 s on 4 vCPUs (AMD EPYC)."]}}